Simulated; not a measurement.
{"step": "C–H + HCl → C–Cl + H₂", "site": "a dangling bond on C, backed by three Si", "place": "0.8 Å into the 4H-SiC from interface 2, the C face, (000-1), of 4H-SiC under SiO₂", "stack": "SiO₂ on the polar faces of 4H-SiC", "series": ["a molecule that takes the H off one passivated site (at H185, a dangling bond on C, backed by three Si) in a stack of SiO₂ on the polar faces of 4H-SiC, by the molecule", "the step X–H + HCl → X–Cl + H₂ (X is the site's own atom), at the dangling bonds in a stack of SiO₂ on the polar faces of 4H-SiC"], "model": "The clean cell has 282 atoms and is 11.1 × 11.1 Å in the plane. It repeats 15 Å of 4H-SiC and 11 Å of amorphous SiO₂, with no vacuum. In the plane the 4H-SiC has r²SCAN's lattice constant (a = 3.078 Å). The film is one small, fully bonded network of about 2.2 g/cm³, which stands in for the glass. Interface 1 has 11 Si–O bonds to the film, with one C adatom on three Si. Interface 2 has eight C–Si and three C–O bonds to the film. The cell is one of 48 networks that were annealed by switching bonds under a model of springs, with eight H atoms on chosen sorts of site. The learned potential PET-MAD relaxed the lowest, and r²SCAN chose among eight for a low energy, a clean gap, a small field in the channel and a usual density. The cell was aged until 47 anneals and pushes with PET-MAD proposed nothing that r²SCAN put 0.01 eV lower. r²SCAN then relaxed its atoms and its period. A real interface has many local structures, and this is only one.", "method": "Plane-wave PAW DFT in our DFT code, with waves that fade out about a cutoff of 510 eV and end at 561, the one k-point (¼, ¼, ¼) and 0.01 eV of Gaussian smearing. A model of springs sketched routes for this step, with its possible partners and the sides from which they meet. PET-MAD and another learned potential followed those, and proposed 3 routes. The meta-GGA r²SCAN took a single point at each one's top, and relaxed the ends of each, with all atoms free in a fixed lattice. It ran a climbing-image nudged elastic band of five inner images on 3 of them, and the one with about the lowest top is given, with a preference for the named bonds and for low ends. The screened hybrid HSE06 then relaxed that route's ends and band again. The values in the double range-separated hybrid HISS are single points on HSE06's structures. The values in r²SCAN+rVV10 and the GGA RPBE are single points on r²SCAN's structures. The periodic images of each stage's fitted dipole are removed by this study's own model of layered dielectrics. Every functional's start, top and end were solved with a search for lower electronic states. This is one step at one site of one model, and another mechanism can be lower. The energies have no vibrations, tunnelling or temperature.", "known_errors": "Against 10 measured activation energies of H₂'s reaction with dangling bonds and of the H's loss, with zero-point terms, HSE06 was 0.35 eV off on average (16% of their size). That missed our marks, but beat predicting no change between like cases. The others' mean misses were: HISS 0.36 eV (17%), r²SCAN 0.39 eV (18%). At the Si and Ge of a channel, its barriers counted from H₂ in the gas were on average 0.33 eV too low (21%), and its energies to free an H atom 0.48 eV too high (18%). Some of the measured barriers count from H₂ dissolved in the oxide, which could move that first error by 0.1 eV (6%) either way. Those are all in Si, SiGe, SiC or SiO₂, and no other material's, passivant's or step's energy was checked. In 162 cases drawn at random, a wider search from another seed found a top over 0.1 eV lower in r²SCAN for 11, by up to 1.05 eV (65% of its barrier). In 124 cases, VASP's r²SCAN barrier on the same structures differed by 0.01 eV on average (0.9%). A site alone was relaxed once from the clean stack's structure, with no search for lower forms. ", "conventions": "The reaction energy is the end's less the start's. Each is this route's own local minimum, with the reactants or the products side by side, and their lowest form can lie well under it. Atoms keep their numbers in the clean stack, but for added ones and the site's own H, which follow those, and z runs across the layers. Each near atom is given in one periodic image, so a bond may cross the cell's edge. An IAO charge is an atom's charge in our DFT code's intrinsic atomic orbitals.", "bonds_in_HSE06": {"broken": ["C4–H283", "Cl284–H285"], "formed": ["C4–Cl284", "H283–H285"]}, "barrier_eV": {"HSE06": 6.47, "HISS": 6.77, "r²SCAN": 6.22, "r²SCAN+rVV10": 6.13, "RPBE": 6.28}, "reverse_barrier_eV": {"HSE06": 3.97, "HISS": 4.21, "r²SCAN": 3.81, "r²SCAN+rVV10": 3.8, "RPBE": 3.71}, "reaction_energy_eV": {"HSE06": 2.5, "HISS": 2.56, "r²SCAN": 2.41, "r²SCAN+rVV10": 2.34, "RPBE": 2.56}, "eV over the neutral passivated site alone and HCl in the gas": {"start": {"HSE06": 0.39, "HISS": 0.27, "r²SCAN": 0.21, "r²SCAN+rVV10": -0.07, "RPBE": 0.94}, "top": {"HSE06": 6.85, "HISS": 7.04, "r²SCAN": 6.43, "r²SCAN+rVV10": 6.06, "RPBE": 7.21}, "end": {"HSE06": 2.89, "HISS": 2.83, "r²SCAN": 2.62, "r²SCAN+rVV10": 2.27, "RPBE": 3.5}}, "eV over the neutral passivated site alone and H₂ in the gas": {"start": {"HSE06": -2.37, "HISS": -2.47, "r²SCAN": -2.35, "r²SCAN+rVV10": -2.38, "RPBE": -2.2}, "top": {"HSE06": 4.09, "HISS": 4.29, "r²SCAN": 3.87, "r²SCAN+rVV10": 3.75, "RPBE": 4.08}, "end": {"HSE06": 0.13, "HISS": 0.08, "r²SCAN": 0.06, "r²SCAN+rVV10": -0.04, "RPBE": 0.36}}, "reaction_energy_between_the_separated_parts_eV": {"HSE06": 2.76, "HISS": 2.75, "r²SCAN": 2.56, "r²SCAN+rVV10": 2.31, "RPBE": 3.14}, "agreement_of_the_functionals": {"spread_of_the_barrier": "0.64 eV, or 10% of HSE06's barrier", "all_give_the_reaction_energy_one_sign": true}, "paths": {"HSE06": {"distance_along_it_angstrom": [0.0, 3.79, 8.86, 11.21, 16.02, 19.32, 25.52], "uncorrected_energy_eV": [0.0, 0.32, 3.4, 6.48, 3.78, 3.31, 2.5], "lengths_angstrom": {"C4–H283": [1.1, 1.1, 1.11, 1.85, 4.65, 4.29, 5.97], "C4–Cl284": [7.39, 6.16, 3.53, 2.72, 1.78, 1.77, 1.77], "H283–H285": [7.02, 4.14, 1.42, 0.76, 0.73, 0.74, 0.74], "Cl284–H285": [1.29, 1.28, 2.47, 2.18, 2.8, 2.42, 5.2]}}, "r²SCAN": {"distance_along_it_angstrom": [0.0, 2.68, 4.92, 8.5, 12.01, 15.24, 19.26], "uncorrected_energy_eV": [0.0, 0.13, 0.28, 1.92, 6.22, 4.28, 2.41], "lengths_angstrom": {"C4–H283": [1.1, 1.1, 1.1, 1.1, 1.77, 3.43, 5.93], "C4–Cl284": [7.43, 6.36, 6.31, 4.27, 2.76, 1.79, 1.79], "H283–H285": [7.06, 6.4, 4.28, 2.86, 0.76, 0.72, 0.74], "Cl284–H285": [1.3, 1.29, 1.28, 1.3, 2.18, 2.8, 5.17]}}}, "hydrogen's_vibrations_in_r²SCAN": {"moving_atoms_with_all_others_held": ["H283", "H285"], "harmonic_modes_per_cm": {"start": [401, 520, 921, 929, 2654, 2935], "top": [243, 480, 533, 589, 1000, 3831], "end": [133, 227, 264, 344, 412, 4432]}, "note": "The top's unstable mode needs atoms that are held here, so it isn't among these, and the top's zero-point term keeps a mode too many.", "zero_point_energy_to_add_eV": {"barrier": {"H": -0.104, "D": -0.074}, "reverse_barrier": {"H": 0.054, "D": 0.038}, "reaction_energy": {"H": -0.158, "D": -0.112}}}, "rates": {"about": "Estimates as (kT/h) exp(−barrier/kT), with any zero-point term above, and with no entropy or tunnelling. They are for atoms that already lie as at that end, so the supply of a reactant isn't in them. A barrier under 0.15 eV has none, nor has a path with no top between its ends, or an end that is held or that lies over a dip. The isotope ratio is from the harmonic partition functions of the modes above. An error of 0.1 eV is a factor of 18 at 125 °C, and of 6 at 400 °C.", "forward at 125 °C": {"log10_per_second": {"HSE06": -67.7, "HISS": -71.5, "r²SCAN": -64.5, "r²SCAN+rVV10": -63.4, "RPBE": -65.3}, "spread_in_decades": 8.1, "rate_over_that_with_D_for_every_moving_H": 1.9}, "forward at 400 °C": {"log10_per_second": {"HSE06": -34.5, "HISS": -36.8, "r²SCAN": -32.6, "r²SCAN+rVV10": -32.0, "RPBE": -33.1}, "spread_in_decades": 4.8, "rate_over_that_with_D_for_every_moving_H": 1.3}, "reverse at 125 °C": {"log10_per_second": {"HSE06": -38.0, "HISS": -41.1, "r²SCAN": -36.0, "r²SCAN+rVV10": -35.9, "RPBE": -34.7}, "spread_in_decades": 6.4, "rate_over_that_with_D_for_every_moving_H": 1.0}, "reverse at 400 °C": {"log10_per_second": {"HSE06": -17.0, "HISS": -18.8, "r²SCAN": -15.8, "r²SCAN+rVV10": -15.7, "RPBE": -15.0}, "spread_in_decades": 3.8, "rate_over_that_with_D_for_every_moving_H": 1.1}}, "electrons_in_HSE06": {"gap of 4H-SiC, eV": 3.13, "start": {"iao_charges": {"H283": 0.2, "Cl284": -0.22, "H285": 0.23, "C4": -0.99}, "localised orbitals over the valence edge of 4H-SiC": [{"eV": -1.73, "spin": "both", "filling": 1.0, "largest_shares": {"Cl284": 0.26}}]}, "top": {"iao_charges": {"H283": 0.03, "Cl284": -0.3, "H285": 0.1, "C4": -0.58}, "localised orbitals over the valence edge of 4H-SiC": [{"eV": 1.57, "spin": "both", "filling": 0.0, "largest_shares": {"C4": 0.51}}]}, "end": {"iao_charges": {"H283": 0.0, "Cl284": 0.03, "H285": 0.0, "C4": -0.8}}}, "ends_in_HSE06": {"start": [{"atom": "H283", "bonds_angstrom": {"C4": 1.095}}, {"atom": "Cl284", "bonds_angstrom": {"H285": 1.292}}, {"atom": "H285", "bonds_angstrom": {"Cl284": 1.292}}, {"atom": "C4", "bonds_angstrom": {"H283": 1.095, "Si18": 1.863, "Si30": 1.864, "Si21": 1.871}, "bond_angles_degrees": [107.2, 108.4, 108.8, 109.9, 111.1, 111.3]}], "end": [{"atom": "H283", "bonds_angstrom": {"H285": 0.742}}, {"atom": "Cl284", "bonds_angstrom": {"C4": 1.773}}, {"atom": "H285", "bonds_angstrom": {"H283": 0.742}}, {"atom": "C4", "bonds_angstrom": {"Cl284": 1.773, "Si18": 1.866, "Si30": 1.871, "Si21": 1.875}, "bond_angles_degrees": [102.2, 105.7, 106.2, 113.0, 114.2, 114.2]}]}, "near_atoms_in_HSE06_angstrom": {"start": {"H283": [-0.78, -0.7, 0.45], "O251": [-0.13, 1.69, -0.91], "C4": [-0.76, -0.65, 1.55], "Si206": [1.37, 1.75, -0.34], "Si21": [0.95, -0.13, 2.09], "O273": [1.01, -1.64, -1.2], "Si198": [-1.59, 2.07, -0.35], "Si30": [-2.06, 0.56, 2.12], "C1": [-1.61, 2.26, 1.51], "O282": [-2.51, 0.81, -0.9], "Si208": [0.07, -1.93, -2.49], "Si18": [-1.17, -2.36, 2.17], "O266": [2.07, 3.1, -0.88], "O261": [-1.25, -2.78, -2.04], "C36": [0.96, -0.14, 3.97], "C14": [-2.85, -2.88, 1.54], "O271": [-2.66, -2.81, 0.11], "C45": [-2.04, 0.58, 4.0], "C33": [-1.16, -2.37, 4.02], "O252": [4.41, 1.12, -3.07], "O239": [2.41, 1.09, -5.14], "O249": [4.95, -3.59, -0.86], "Si197": [3.95, 1.23, -4.62], "O269": [-0.02, 4.55, -5.09], "O254": [4.79, 0.02, -5.3], "O245": [-4.43, -1.48, -6.28], "H189": [4.68, -3.66, -5.73], "Si218": [5.48, -0.47, -6.68], "Cl284": [5.21, -2.42, -3.47], "H285": [5.05, -1.33, -4.15]}, "top, those over 0.1 Å from the start": {"H283": [0.26, -0.67, 0.25], "C4": [-0.74, -0.59, 1.81], "Si21": [1.03, -0.06, 2.11], "O273": [1.13, -1.75, -1.36], "Si198": [-1.61, 2.27, -0.36], "Si30": [-2.12, 0.66, 2.08], "O282": [-2.83, 1.45, -0.96], "Si208": [0.12, -2.06, -2.61], "O261": [-1.17, -2.99, -2.19], "O271": [-2.92, -3.26, 0.11], "O252": [4.28, 1.13, -3.09], "O249": [4.91, -3.54, -0.97], "O269": [-0.07, 4.46, -5.14], "O254": [4.69, -0.04, -5.3], "H189": [4.66, -3.66, -5.56], "Si218": [5.41, -0.53, -6.64], "Cl284": [9.22, -0.9, -0.65], "H285": [11.1, 0.0, 0.0]}, "end, those over 0.1 Å from the start": {"H283": [0.71, 2.65, -3.1], "O251": [-0.14, 1.91, -0.95], "C4": [-0.75, -0.62, 1.68], "O273": [1.34, -1.81, -1.48], "Si198": [-1.61, 2.19, -0.37], "O282": [-2.65, 1.08, -0.98], "Si208": [0.19, -2.05, -2.6], "O261": [-1.15, -2.83, -2.07], "O271": [-2.75, -2.92, 0.1], "O249": [4.89, -3.46, -0.98], "O269": [-0.09, 4.5, -5.17], "H189": [4.67, -3.66, -5.56], "Cl284": [10.3, -0.74, -0.09], "H285": [12.2, 2.48, -3.7]}}, "other_routes_in_r²SCAN": ["Its top lies 0.00 eV over the given one's, and in it C4–H285 also breaks, Si204–Cl284 also breaks and Cl284–H285 doesn't change as named.", "Its top lies 0.46 eV over the given one's."], "run_times": ["r²SCAN relaxation in our DFT code (282 atoms): 48 s on 16 vCPUs (AMD EPYC).", "r²SCAN single point with a search for lower states in our DFT code, 5 runs (282 to 284 atoms): 100 to 303 s each on 16 vCPUs (AMD EPYC, Intel Xeon).", "sketches of the reaction's routes from a model of springs: 5 s on 2 vCPUs (AMD EPYC).", "searches for saddles and their ends with a learned potential, and not DFT (284 atoms): 165 s on one shared H100.", "r²SCAN single point in our DFT code, 3 runs (284 atoms): 46 to 67 s each on 16 vCPUs (Intel Xeon).", "r²SCAN relaxation of a reaction's end in our DFT code, 7 runs (282 to 284 atoms): 80 to 254 s each on 16 vCPUs (AMD EPYC, AMD EPYC 9R45, Intel Xeon).", "search of the reaction's routes with the learned potential PET-MAD (284 atoms): 1,365 s on 16 vCPUs (AMD EPYC).", "r²SCAN elastic band in our DFT code, 3 runs (284 atoms): 2,701 to 4,111 s each on 16 vCPUs (Intel Xeon).", "HSE06 relaxation in our DFT code (282 atoms): 221 s on 16 vCPUs (AMD EPYC).", "HSE06 single point with a search for lower states in our DFT code (282 atoms): 29 s on one H200.", "HSE06 relaxation of a reaction's end in our DFT code, 2 runs (284 atoms): 14 to 15 s each on one H100.", "HSE06 elastic band in our DFT code (284 atoms): 229 s on one H100.", "HSE06 single point with a search for lower states in our DFT code, 3 runs (284 atoms): 32 s each on one H100.", "HSE06 relaxation of a reaction's end in our DFT code (282 atoms): 333 s on 16 vCPUs (Intel Xeon 6975P-C).", "HSE06 single point with a search for lower states in our DFT code (282 atoms): 653 s on 32 vCPUs (AMD EPYC).", "HISS single point with a search for lower states in our DFT code, 3 runs (284 atoms): 46 to 57 s each on one H100.", "HISS single point with a search for lower states in our DFT code (282 atoms): 53 s on one H200.", "HISS single point with a search for lower states in our DFT code (282 atoms): 909 s on 32 vCPUs (Intel Xeon).", "RPBE single point with a search for lower states in our DFT code, 5 runs (282 to 284 atoms): 92 to 216 s each on 16 vCPUs (AMD EPYC, AMD EPYC 9755, Intel Xeon).", "r²SCAN+rVV10 single point with a search for lower states in our DFT code, 5 runs (282 to 284 atoms): 80 to 240 s each on 16 vCPUs (AMD EPYC, AMD EPYC 9755, Intel Xeon, Intel Xeon 6975P-C).", "r²SCAN displacements of hydrogen in our DFT code, 3 runs (284 atoms): 379 to 483 s each on 16 vCPUs (AMD EPYC, Intel Xeon)."]}